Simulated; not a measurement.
{"formula": "CoTeSe2", "space_group": "P2_1/m", "property": "magnetic ground state among collinear orders", "method": {"name": "r²SCAN+rVV10", "program": "dft", "known_error": "On metals of V to Ni other than oxides and halides in our tests, it told rightly whether a magnet has a net moment or is an antiferromagnet in 82 of 96, made strong magnets' net moments 14% too large on average, and gave moments to 13 of 22 that have no magnetic order. Its competing phases and elements may have used any of our builds. Put on one zero, their energies agreed within 0.13 meV per atom in nine of ten, but about one magnetic run in fifty ended in another state."}, "notes": ["The values leave out spin–orbit coupling."], "structure": {"cell": {"a": 5.817, "b": 3.625, "c": 8.685, "beta": 97.08}, "sites": [["Co", "2e", 0.238, 0.25, 0.0088], ["Te", "2e", 0.3583, 0.25, 0.564], ["Se", "2e", 0.6217, 0.25, 0.1324], ["Se", "2e", 0.8854, 0.25, 0.8454]], "relaxed_in": "r²SCAN+rVV10", "starting_structure": "a calculated one from the Alexandria database"}, "values": {"magnetic_order": "none", "kind_of_order_is_decided_in_this_method": true, "net_moment_μB_per_formula_unit": 0.0}, "ground_state": {"method": "r²SCAN+rVV10", "program": "dft", "energy_above_hull_meV_per_atom": 125}, "notes_on_the_results": {"notes": ["The crystal's relaxation began in space group P-1 with 8 atoms in the primitive cell, and ended within 0.03 Å of the higher symmetry of space group P2_1/m.", "No lower state came from starting with parallel or opposed spins."]}}